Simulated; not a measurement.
{"formula": "Cs6Br2ClF3", "space_group": "C2/m", "property": "refractive index and optical absorption", "method": {"name": "r²SCAN+rVV10 by independent particles, moved to HSE06's gap, without excitons, local fields, phonons or spin–orbit coupling", "program": "dft", "known_error": "In our tests on 54 crystals with direct gaps over 1.2 eV, it missed the refractive index measured below the gap by 3% on average, while Abbe numbers were about a quarter too high, and absorption near the edge was often only half the measured."}, "notes": ["The onsets rest on HSE06's gap, which is too narrow in such halides, and leave out excitons, which lower a real edge and so take back part of that error. In our tests on five, that gap lay from 1.5 eV under the measured edge of absorption to 0.3 above it.", "The remaining notes are on the crystal's structure and ground state.", "The gap of a halide in r²SCAN+rVV10 is typically 25 to 35% too narrow, by our tests."], "caution": "Some of these results are doubtful; see the notes after them.", "structure": {"cell": {"a": 20.236, "b": 4.523, "c": 9.334, "beta": 105.75}, "sites": [["Cs", "4i", 0.1539, 0, 0.6133], ["Cs", "4i", 0.1756, 0, 0.0527], ["Cs", "4i", 0.489, 0, 0.2695], ["Br", "4i", 0.3327, 0, 0.6657], ["Cl", "2a", 0, 0, 0], ["F", "2c", 0, 0, 0.5], ["F", "4i", 0.3334, 0, 0.1646]], "relaxed_in": "r²SCAN+rVV10", "starting_structure": "a calculated one from the Alexandria database"}, "values": {"refractive_index_at_long_wavelengths": 1.61, "electronic_permittivity": 2.6, "refractive_index_at_589_nm": 1.63, "refractive_index_at_589_nm_by_polarisation": {"along b": 1.62, "at 50° from a": 1.62, "at 34° from c": 1.65}, "birefringence_at_long_wavelengths": 0.023, "birefringence_at_589_nm": 0.025, "abbe_number": 47, "onset_of_direct_absorption_at_1_per_μm_eV": 5.87, "onset_above_band_gap_eV": 0.13, "onset_of_direct_absorption_at_10_per_μm_eV": 6.56, "direct_absorption_at_589_nm_per_μm": 0, "efficiency_of_an_ideal_solar_cell_0.5_μm_thick_by_direct_absorption_percent": 0.0}, "ground_state": {"method": "r²SCAN+rVV10", "program": "dft", "energy_above_hull_meV_per_atom": 56, "magnetic_order": "none"}, "notes_on_the_results": {"notes": ["Every transition is moved up by 0.70 eV, which makes the least direct gap 5.74 eV, as in HSE06. That is also its band gap.", "The transition across r²SCAN+rVV10's least direct gap, at Γ, is weak: its Kane energy 2|p|²/m is 0.88 eV, as a mean over polarisations. The first transition at that point whose mean Kane energy is 1 eV or more lies 0.09 eV higher.", "Some polarisation reaches 1 per μm at 5.79 eV, and at 6.15 eV all of them do, a spread of 0.36 eV. The first polarisation lies along b and the last at 35° from c, 90° apart.", "Up to 13 eV, the mean ε₂, smoothed by 0.1 eV, has peaks of 2.6 at 8.4 eV and 2.7 at 9.8 eV.", "Spin–orbit coupling, which is left out, narrows the least direct gap by 0.13 eV, and may move the onsets by as much."]}, "run_times": {"this_property": ["HSE06 single point with band energies (12 atoms, 15 k-points, bands at 6 k-points): 20 s on 16 vCPUs (Intel Xeon).", "r²SCAN+rVV10 single point with independent-particle optics (12 atoms, 36 k-points, 119 bands, k·p interpolation between the k-points): 63 s on 4 vCPUs (Intel Xeon).", "r²SCAN+rVV10 single point with independent-particle optics (12 atoms, 36 k-points, 1 k-point for the optics, 38 empty bands): 49 s on 4 vCPUs (Intel Xeon).", "Together these used 13 vCPU-minutes."]}}